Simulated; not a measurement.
{"material": "amorphous Zn₀.₉Al₀.₁O₁.₀₅ on GaN", "family": "amorphous insulators on GaN and silicon carbide", "design": {"channel": "GaN", "host": "Zn", "guest": "Al", "share": 0.1, "nitrogen": 0}, "what": "one periodic stack of amorphous Zn₀.₉Al₀.₁O₁.₀₅ and GaN(0001), with two interfaces", "formula": "Al8Ga120Zn67H18N120O88", "method": "Quenched from the melt with the learned potential PET-MAD, and partly relaxed in r²SCAN with the channel's inner planes held. The barriers use this stack's line-up, HSE06 edges for the channel, and dielectric-dependent PBE0 edges for the vibrating glass. The channel is two mirrored halves, whose backs are capped with hydrogen and face each other across a gap.", "check_against_measurements": {"summary": "Barriers for holes were compared with 18 photoemission values from three groups, mostly of simple oxides on GaN. A change of insulator within one group's values was 0.63 eV off, against 1.03 eV for predicting no change, but among the metal oxides alone it was hardly better than predicting no change. Barriers for electrons failed the same check (1.6 eV off, no better than no change), and oxynitrides, the interface's own dipole and the other properties are unchecked.", "properties": {"barrier for holes": {"bar": "missed, with an error in a change of 0.63 eV, where 0.5 was allowed and predicting no change gives 1.03", "least_change_taken_as_resolved": "0.65 eV"}}, "failed": {"barrier for electrons": "an error in a change of 1.63 eV, against a bar of 0.50 and 1.60 for predicting no change"}}, "known_limit": "Against 12 measured cases on GaN and SiC, ten of this method's conduction edges were within about 0.8 eV, as often high as low. MgO's was about 3 eV too low, and that of an oxide of Al and Ti 1.5 eV too high. So a change in the barrier for electrons between insulators was no better than predicting none.", "caveats": ["By our own rule, a cell is partly crystallised if its cations' strongest Bragg peak is over half a perfect crystal's. Glassy ones have 0.15 to 0.4 of it, and some lie between.", "The hybrid's gaps of these glasses can miss those of real films by about 2 eV either way. Silica's is 9.9 eV against a measured 8.9 (Afanas'ev and Stesmans, 2000), and MgO's barriers on GaN are 2.3 eV for holes and 0.1 for electrons, against a measured 1.2 and 2.8 (Supardan and colleagues, 2019)."], "against_photoemission": "This very pair wasn't compared. In the check's ZnO on GaN, the barrier for holes is 0.71 eV below one group's measured value. This design may miss by another amount.", "quench_ps": 14.7, "partly_crystallised": false, "strongest_bragg_peak_of_the_cations": 0.203, "barriers_ev": {"electrons": -0.433, "holes": 0.622}, "r2scan_gap_at_one_k_point_ev": 2.113, "largest_force_left_ev_angstrom": 0.08, "structure_from_learned_potential": {"lattice_angstrom": [[9.567, 5.524, 0.0], [-9.567, 5.524, 0.0], [0.0, 0.0, 51.166]], "sites_fractional": [["Ga", 0.9988, 0.5044, 0.5478], ["Ga", 0.1687, 0.8348, 0.5464], ["Ga", 0.003, 0.0024, 0.5479], ["Ga", 0.1662, 0.3371, 0.5482], ["Ga", 0.3395, 0.6709, 0.5497], ["Ga", 0.3346, 0.1706, 0.5476], ["Ga", 0.4991, 0.5007, 0.548], ["Ga", 0.6731, 0.8389, 0.5499], ["Ga", 0.503, 0.0003, 0.5474], ["Ga", 0.667, 0.3334, 0.5484], ["Ga", 0.8334, 0.6665, 0.5479], ["Ga", 0.8375, 0.1701, 0.5484], ["N", 0.171, 0.669, 0.5359], ["N", 0.3355, 0.0033, 0.5358], ["N", 0.1673, 0.1698, 0.5357], ["N", 0.3335, 0.5029, 0.5358], ["N", 0.5055, 0.8348, 0.536], ["N", 0.5016, 0.3354, 0.5355], ["N", 0.6671, 0.669, 0.5367], ["N", 0.8369, 0.0031, 0.5359], ["N", 0.6696, 0.1677, 0.5356], ["N", 0.8318, 0.5011, 0.5353], ["N", 0.0009, 0.8341, 0.5353], ["N", 0.0013, 0.3378, 0.5358], ["Ga", 0.1676, 0.6665, 0.4977], ["Ga", 0.3339, 0.0007, 0.4974], ["Ga", 0.1666, 0.1672, 0.4976], ["Ga", 0.3333, 0.5007, 0.4978], ["Ga", 0.5008, 0.833, 0.4979], ["Ga", 0.5006, 0.3338, 0.4976], ["Ga", 0.6666, 0.6673, 0.498], ["Ga", 0.8334, 0.0001, 0.4978], ["Ga", 0.6674, 0.167, 0.4977], ["Ga", 0.8329, 0.5, 0.4975], ["Ga", 0.9998, 0.8333, 0.4974], ["Ga", 0.0001, 0.3338, 0.4977], ["N", 0.0, 0.5, 0.4851], ["N", 0.1667, 0.8333, 0.4851], ["N", 0.0, 0.0, 0.4851], ["N", 0.1667, 0.3333, 0.4851], ["N", 0.3333, 0.6667, 0.4851], ["N", 0.3333, 0.1667, 0.4851], ["N", 0.5, 0.5, 0.4851], ["N", 0.6667, 0.8333, 0.4851], ["N", 0.5, 0.0, 0.4851], ["N", 0.6667, 0.3333, 0.4851], ["N", 0.8333, 0.6667, 0.4851], ["N", 0.8333, 0.1667, 0.4851], ["Ga", 0.0, 0.5, 0.4468], ["Ga", 0.1667, 0.8333, 0.4468], ["Ga", 0.0, 0.0, 0.4468], ["Ga", 0.1667, 0.3333, 0.4468], ["Ga", 0.3333, 0.6667, 0.4468], ["Ga", 0.3333, 0.1667, 0.4468], ["Ga", 0.5, 0.5, 0.4468], ["Ga", 0.6667, 0.8333, 0.4468], ["Ga", 0.5, 0.0, 0.4468], ["Ga", 0.6667, 0.3333, 0.4468], ["Ga", 0.8333, 0.6667, 0.4468], ["Ga", 0.8333, 0.1667, 0.4468], ["N", 0.1667, 0.6667, 0.4343], ["N", 0.3333, 1.0, 0.4343], ["N", 0.1667, 0.1667, 0.4343], ["N", 0.3333, 0.5, 0.4343], ["N", 0.5, 0.8333, 0.4343], ["N", 0.5, 0.3333, 0.4343], ["N", 0.6667, 0.6667, 0.4343], ["N", 0.8333, 1.0, 0.4343], ["N", 0.6667, 0.1667, 0.4343], ["N", 0.8333, 0.5, 0.4343], ["N", 0.0, 0.8333, 0.4343], ["N", 1.0, 0.3333, 0.4343], ["Ga", 0.1667, 0.6667, 0.3961], ["Ga", 0.3333, 1.0, 0.3961], ["Ga", 0.1667, 0.1667, 0.3961], ["Ga", 0.3333, 0.5, 0.3961], ["Ga", 0.5, 0.8333, 0.3961], ["Ga", 0.5, 0.3333, 0.3961], ["Ga", 0.6667, 0.6667, 0.3961], ["Ga", 0.8333, 1.0, 0.3961], ["Ga", 0.6667, 0.1667, 0.3961], ["Ga", 0.8333, 0.5, 0.3961], ["Ga", 0.0, 0.8333, 0.3961], ["Ga", 1.0, 0.3333, 0.3961], ["N", 0.0, 0.5, 0.3836], ["N", 0.1667, 0.8333, 0.3836], ["N", 0.0, 0.0, 0.3836], ["N", 0.1667, 0.3333, 0.3836], ["N", 0.3333, 0.6667, 0.3836], ["N", 0.3333, 0.1667, 0.3836], ["N", 0.5, 0.5, 0.3836], ["N", 0.6667, 0.8333, 0.3836], ["N", 0.5, 0.0, 0.3836], ["N", 0.6667, 0.3333, 0.3836], ["N", 0.8333, 0.6667, 0.3836], ["N", 0.8333, 0.1667, 0.3836], ["Ga", 0.0, 0.5, 0.3453], ["Ga", 0.1667, 0.8333, 0.3453], ["Ga", 0.0, 0.0, 0.3453], ["Ga", 0.1667, 0.3333, 0.3453], ["Ga", 0.3333, 0.6667, 0.3453], ["Ga", 0.3333, 0.1667, 0.3453], ["Ga", 0.5, 0.5, 0.3453], ["Ga", 0.6667, 0.8333, 0.3453], ["Ga", 0.5, 0.0, 0.3453], ["Ga", 0.6667, 0.3333, 0.3453], ["Ga", 0.8333, 0.6667, 0.3453], ["Ga", 0.8333, 0.1667, 0.3453], ["N", 0.1667, 0.6667, 0.3328], ["N", 0.3333, 1.0, 0.3328], ["N", 0.1667, 0.1667, 0.3328], ["N", 0.3333, 0.5, 0.3328], ["N", 0.5, 0.8333, 0.3328], ["N", 0.5, 0.3333, 0.3328], ["N", 0.6667, 0.6667, 0.3328], ["N", 0.8333, 1.0, 0.3328], ["N", 0.6667, 0.1667, 0.3328], ["N", 0.8333, 0.5, 0.3328], ["N", 0.0, 0.8333, 0.3328], ["N", 1.0, 0.3333, 0.3328], ["H", 0.3333, 1.0, 0.3129], ["H", 0.1667, 0.1667, 0.3129], ["H", 0.3333, 0.5, 0.3129], ["H", 0.5, 0.8333, 0.3129], ["H", 0.6667, 0.6667, 0.3129], ["H", 0.6667, 0.1667, 0.3129], ["H", 0.8333, 0.5, 0.3129], ["H", 0.0, 0.8333, 0.3129], ["H", 1.0, 0.3333, 0.3129], ["Ga", 0.9943, 0.5007, 0.0006], ["Ga", 0.16, 0.8287, 0.0001], ["Ga", 0.9994, 0.0007, 0.9995], ["Ga", 0.1576, 0.3358, 0.0019], ["Ga", 0.3317, 0.666, 0.9992], ["Ga", 0.3286, 0.1653, 0.9993], ["Ga", 0.4926, 0.4934, 0.0004], ["Ga", 0.665, 0.8319, 0.9999], ["Ga", 0.491, 0.9925, 0.9993], ["Ga", 0.6611, 0.3258, 0.9978], ["Ga", 0.8232, 0.6616, 0.9991], ["Ga", 0.8254, 0.161, 0.0007], ["N", 0.1652, 0.6658, 0.0124], ["N", 0.3263, 0.9974, 0.0119], ["N", 0.1636, 0.1682, 0.0124], ["N", 0.3291, 0.4995, 0.0127], ["N", 0.4982, 0.8306, 0.0124], ["N", 0.4964, 0.3284, 0.012], ["N", 0.659, 0.6629, 0.0123], ["N", 0.8321, 0.9976, 0.0123], ["N", 0.6584, 0.1599, 0.0121], ["N", 0.8238, 0.4956, 0.0121], ["N", 0.9935, 0.8303, 0.0117], ["N", 0.9889, 0.3307, 0.0133], ["Ga", 0.167, 0.6666, 0.0506], ["Ga", 0.3328, 0.9999, 0.0504], ["Ga", 0.1666, 0.1667, 0.0506], ["Ga", 0.3335, 0.5007, 0.0508], ["Ga", 0.5, 0.8332, 0.0505], ["Ga", 0.5001, 0.3325, 0.0503], ["Ga", 0.666, 0.6663, 0.0505], ["Ga", 0.8335, 0.9998, 0.0506], ["Ga", 0.6655, 0.1662, 0.0503], ["Ga", 0.8314, 0.499, 0.0502], ["Ga", 0.9989, 0.8327, 0.0503], ["Ga", 0.9983, 0.3331, 0.0511], ["N", 0.0, 0.5, 0.0633], ["N", 0.1667, 0.8333, 0.0633], ["N", 0.0, 0.0, 0.0633], ["N", 0.1667, 0.3333, 0.0633], ["N", 0.3333, 0.6667, 0.0633], ["N", 0.3333, 0.1667, 0.0633], ["N", 0.5, 0.5, 0.0633], ["N", 0.6667, 0.8333, 0.0633], ["N", 0.5, 0.0, 0.0633], ["N", 0.6667, 0.3333, 0.0633], ["N", 0.8333, 0.6667, 0.0633], ["N", 0.8333, 0.1667, 0.0633], ["Ga", 0.0, 0.5, 0.1015], ["Ga", 0.1667, 0.8333, 0.1015], ["Ga", 0.0, 0.0, 0.1015], ["Ga", 0.1667, 0.3333, 0.1015], ["Ga", 0.3333, 0.6667, 0.1015], ["Ga", 0.3333, 0.1667, 0.1015], ["Ga", 0.5, 0.5, 0.1015], ["Ga", 0.6667, 0.8333, 0.1015], ["Ga", 0.5, 0.0, 0.1015], ["Ga", 0.6667, 0.3333, 0.1015], ["Ga", 0.8333, 0.6667, 0.1015], ["Ga", 0.8333, 0.1667, 0.1015], ["N", 0.1667, 0.6667, 0.114], ["N", 0.3333, 1.0, 0.114], ["N", 0.1667, 0.1667, 0.114], ["N", 0.3333, 0.5, 0.114], ["N", 0.5, 0.8333, 0.114], ["N", 0.5, 0.3333, 0.114], ["N", 0.6667, 0.6667, 0.114], ["N", 0.8333, 1.0, 0.114], ["N", 0.6667, 0.1667, 0.114], ["N", 0.8333, 0.5, 0.114], ["N", 0.0, 0.8333, 0.114], ["N", 1.0, 0.3333, 0.114], ["Ga", 0.1667, 0.6667, 0.1523], ["Ga", 0.3333, 1.0, 0.1523], ["Ga", 0.1667, 0.1667, 0.1523], ["Ga", 0.3333, 0.5, 0.1523], ["Ga", 0.5, 0.8333, 0.1523], ["Ga", 0.5, 0.3333, 0.1523], ["Ga", 0.6667, 0.6667, 0.1523], ["Ga", 0.8333, 1.0, 0.1523], ["Ga", 0.6667, 0.1667, 0.1523], ["Ga", 0.8333, 0.5, 0.1523], ["Ga", 0.0, 0.8333, 0.1523], ["Ga", 1.0, 0.3333, 0.1523], ["N", 0.0, 0.5, 0.1648], ["N", 0.1667, 0.8333, 0.1648], ["N", 0.0, 0.0, 0.1648], ["N", 0.1667, 0.3333, 0.1648], ["N", 0.3333, 0.6667, 0.1648], ["N", 0.3333, 0.1667, 0.1648], ["N", 0.5, 0.5, 0.1648], ["N", 0.6667, 0.8333, 0.1648], ["N", 0.5, 0.0, 0.1648], ["N", 0.6667, 0.3333, 0.1648], ["N", 0.8333, 0.6667, 0.1648], ["N", 0.8333, 0.1667, 0.1648], ["Ga", 0.0, 0.5, 0.203], ["Ga", 0.1667, 0.8333, 0.203], ["Ga", 0.0, 0.0, 0.203], ["Ga", 0.1667, 0.3333, 0.203], ["Ga", 0.3333, 0.6667, 0.203], ["Ga", 0.3333, 0.1667, 0.203], ["Ga", 0.5, 0.5, 0.203], ["Ga", 0.6667, 0.8333, 0.203], ["Ga", 0.5, 0.0, 0.203], ["Ga", 0.6667, 0.3333, 0.203], ["Ga", 0.8333, 0.6667, 0.203], ["Ga", 0.8333, 0.1667, 0.203], ["N", 0.1667, 0.6667, 0.2156], ["N", 0.3333, 1.0, 0.2156], ["N", 0.1667, 0.1667, 0.2156], ["N", 0.3333, 0.5, 0.2156], ["N", 0.5, 0.8333, 0.2156], ["N", 0.5, 0.3333, 0.2156], ["N", 0.6667, 0.6667, 0.2156], ["N", 0.8333, 1.0, 0.2156], ["N", 0.6667, 0.1667, 0.2156], ["N", 0.8333, 0.5, 0.2156], ["N", 0.0, 0.8333, 0.2156], ["N", 1.0, 0.3333, 0.2156], ["H", 0.3333, 1.0, 0.2355], ["H", 0.1667, 0.1667, 0.2355], ["H", 0.3333, 0.5, 0.2355], ["H", 0.5, 0.8333, 0.2355], ["H", 0.6667, 0.6667, 0.2355], ["H", 0.6667, 0.1667, 0.2355], ["H", 0.8333, 0.5, 0.2355], ["H", 0.0, 0.8333, 0.2355], ["H", 1.0, 0.3333, 0.2355], ["O", 0.7674, 0.2299, 0.6827], ["Zn", 0.4792, 0.5011, 0.7703], ["O", 0.1739, 0.3378, 0.5847], ["O", 0.5312, 0.2789, 0.6625], ["Zn", 0.4203, 0.8551, 0.6928], ["Zn", 0.3542, 0.32, 0.8096], ["O", 0.3459, 0.6744, 0.9626], ["O", 0.1836, 0.3129, 0.8231], ["O", 0.1835, 0.1687, 0.8694], ["O", 0.5223, 0.6175, 0.7394], ["Zn", 0.5358, 0.7898, 0.7525], ["O", 0.3128, 0.1662, 0.9624], ["O", 0.4437, 0.0403, 0.69], ["Zn", 0.8704, 0.0252, 0.6026], ["Zn", 0.1638, 0.9813, 0.9469], ["O", 0.28, 0.6167, 0.8167], ["O", 0.6701, 0.3242, 0.584], ["O", 0.4999, 0.0011, 0.5834], ["O", 0.9235, 0.092, 0.7017], ["Zn", 0.002, 0.1022, 0.7359], ["O", 0.5108, 0.6457, 0.9222], ["Al", 1.0, 0.8302, 0.5952], ["O", 0.0469, 0.3243, 0.8694], ["O", 0.6973, 0.2471, 0.7423], ["Zn", 0.5781, 0.0663, 0.7629], ["Al", 0.3279, 0.7824, 0.8047], ["O", 0.4803, 0.3381, 0.9091], ["O", 0.11, 0.3771, 0.67], ["O", 0.9075, 0.5629, 0.6709], ["Zn", 0.0221, 0.4948, 0.6531], ["Zn", 0.1132, 0.62, 0.7167], ["Zn", 0.4962, 0.3207, 0.9462], ["O", 0.9133, 0.0693, 0.9107], ["Zn", 0.8049, 0.4746, 0.6052], ["Zn", 0.2924, 0.5314, 0.6797], ["O", 0.9797, 0.6606, 0.911], ["Zn", 0.5307, 0.8199, 0.9417], ["O", 0.6854, 0.0798, 0.7953], ["O", 0.0086, 0.4284, 0.7225], ["Zn", 0.4358, 0.4845, 0.8991], ["O", 0.0194, 0.0248, 0.9626], ["Zn", 0.5083, 0.4278, 0.6475], ["O", 0.8444, 0.6454, 0.8178], ["Zn", 0.5066, 0.0873, 0.6519], ["Zn", 0.9791, 0.6451, 0.7874], ["Zn", 0.1743, 0.9638, 0.6463], ["Zn", 0.8225, 0.6738, 0.6972], ["O", 0.4085, 0.8191, 0.7735], ["Zn", 0.5001, 0.4774, 0.7118], ["O", 0.7422, 0.1398, 0.8607], ["O", 0.3496, 0.6939, 0.5857], ["Zn", 0.6161, 0.1394, 0.71], ["Zn", 0.3625, 0.1704, 0.687], ["O", 0.3229, 0.3638, 0.6293], ["Zn", 0.605, 0.7303, 0.6626], ["O", 0.1736, 0.7901, 0.7974], ["O", 0.6872, 0.4877, 0.7077], ["O", 0.1471, 0.8182, 0.9631], ["O", 0.3398, 0.3051, 0.7715], ["O", 0.8821, 0.8147, 0.7234], ["O", 0.0927, 0.8081, 0.8576], ["O", 0.176, 0.9971, 0.9094], ["O", 0.4806, 0.4779, 0.9641], ["Zn", 0.2986, 0.8098, 0.9451], ["O", 0.0122, 0.824, 0.6289], ["O", 0.9484, 0.7898, 0.7719], ["O", 0.9954, 0.5172, 0.5836], ["Zn", 0.7273, 0.971, 0.7062], ["O", 0.1657, 0.5532, 0.6265], ["Zn", 0.9099, 0.4783, 0.9002], ["Zn", 0.3272, 0.5055, 0.9465], ["Zn", 0.4422, 0.12, 0.8028], ["O", 0.8448, 0.6776, 0.5845], ["O", 0.4126, 0.9472, 0.8226], ["Zn", 0.9442, 0.9896, 0.6702], ["Zn", 0.0928, 0.1124, 0.8164], ["O", 0.8159, 0.1505, 0.9638], ["Zn", 0.1091, 0.448, 0.8102], ["O", 0.1593, 0.8387, 0.5836], ["Al", 0.3259, 0.3311, 0.5956], ["O", 0.6055, 0.9823, 0.9175], ["Zn", 0.8082, 0.1746, 0.6477], ["Zn", 0.9546, 0.3379, 0.9517], ["O", 0.5299, 0.7049, 0.6273], ["O", 0.9989, 0.9802, 0.5841], ["O", 0.8079, 0.7879, 0.6689], ["Zn", 0.662, 0.4907, 0.807], ["Zn", 0.7455, 0.7159, 0.7524], ["Zn", 0.6442, 0.6532, 0.6027], ["O", 0.3952, 0.2707, 0.7197], ["Zn", 0.7606, 0.0995, 0.8962], ["Zn", 0.0145, 0.3662, 0.6018], ["O", 0.2629, 0.104, 0.8161], ["Zn", 0.1442, 0.2462, 0.6494], ["O", 0.2303, 0.3442, 0.9192], ["Zn", 0.8457, 0.0028, 0.9468], ["O", 0.141, 0.3563, 0.9663], ["Zn", 0.0488, 0.2933, 0.9063], ["Zn", 0.6323, 0.1224, 0.9468], ["O", 0.6349, 0.2876, 0.962], ["Zn", 0.4587, 0.8271, 0.8879], ["O", 0.9303, 0.3112, 0.8214], ["O", 0.8528, 0.1758, 0.5848], ["Al", 0.0325, 0.861, 0.7422], ["Zn", 0.8587, 0.6712, 0.6463], ["Zn", 0.9071, 0.3299, 0.7527], ["Zn", 0.2729, 0.8688, 0.7607], ["Zn", 0.6855, 0.4102, 0.7425], ["Zn", 0.1466, 0.8084, 0.8938], ["Al", 0.8929, 0.3044, 0.8542], ["O", 0.9149, 0.1562, 0.7613], ["Zn", 0.6771, 0.1705, 0.599], ["O", 0.8734, 0.3568, 0.6284], ["O", 0.305, 0.7999, 0.9078], ["O", 0.8078, 0.6564, 0.9631], ["Zn", 0.6466, 0.6469, 0.9476], ["Zn", 0.8558, 0.8121, 0.8029], ["Zn", 0.3414, 0.5689, 0.6179], ["O", 0.3339, 0.973, 0.6331], ["Zn", 0.2084, 0.918, 0.83], ["Zn", 0.9626, 0.6495, 0.9478], ["Zn", 0.1736, 0.2182, 0.9501], ["O", 0.6919, 0.85, 0.5865], ["Zn", 0.7794, 0.2982, 0.8014], ["O", 0.6769, 0.5284, 0.7676], ["O", 0.5917, 0.8704, 0.681], ["O", 0.9877, 0.5088, 0.9651], ["Zn", 0.9599, 0.2909, 0.6962], ["O", 0.6086, 0.2963, 0.8073], ["O", 0.3939, 0.0753, 0.7631], ["O", 0.329, 0.1805, 0.5842], ["O", 0.5243, 0.8086, 0.8552], ["O", 0.6315, 0.052, 0.6298], ["O", 0.5902, 0.9634, 0.7313], ["O", 0.9048, 0.0, 0.8098], ["O", 0.2646, 0.6752, 0.6929], ["O", 0.3586, 0.4747, 0.8653], ["O", 0.8812, 0.454, 0.8631], ["Zn", 0.5367, 0.8654, 0.606], ["O", 0.4983, 0.5197, 0.8108], ["Al", 0.3201, 0.1771, 0.7491], ["O", 0.139, 0.0478, 0.7426], ["O", 0.1689, 0.0977, 0.6688], ["O", 0.4777, 0.4873, 0.5841], ["Al", 0.8068, 0.0285, 0.7849], ["Zn", 0.0415, 0.0376, 0.8927], ["O", 0.8841, 0.3087, 0.915], ["Zn", 0.3168, 0.1889, 0.8967], ["O", 0.4724, 0.9635, 0.9636], ["O", 0.9391, 0.1025, 0.639], ["Zn", 0.4358, 0.6187, 0.8378], ["Zn", 0.5988, 0.9943, 0.838], ["O", 0.9451, 0.4611, 0.7813], ["Zn", 0.7256, 0.3872, 0.6776], ["Zn", 0.3464, 0.0229, 0.5976], ["Al", 0.1981, 0.3271, 0.8577], ["O", 0.6865, 0.8377, 0.9632], ["O", 0.6893, 0.5401, 0.6278], ["Zn", 0.9409, 0.631, 0.8482], ["O", 0.7164, 0.852, 0.7732], ["O", 0.1333, 0.7838, 0.7341], ["Zn", 0.172, 0.6765, 0.5988], ["O", 0.4661, 0.5311, 0.6766]]}, "structure_after_r2scan": {"lattice_angstrom": [[9.567, 5.524, 0.0], [-9.567, 5.524, 0.0], [0.0, 0.0, 51.166]], "sites_fractional": [["Ga", 0.9991, 0.5042, 0.5479], ["Ga", 0.1693, 0.8351, 0.5466], ["Ga", 0.0029, 0.0023, 0.548], ["Ga", 0.1663, 0.3371, 0.5484], ["Ga", 0.34, 0.6707, 0.55], ["Ga", 0.3347, 0.1709, 0.5478], ["Ga", 0.4995, 0.5006, 0.5481], ["Ga", 0.6731, 0.8384, 0.5501], ["Ga", 0.5035, 0.0005, 0.5478], ["Ga", 0.6675, 0.3331, 0.5487], ["Ga", 0.834, 0.6665, 0.5481], ["Ga", 0.8376, 0.1694, 0.5485], ["N", 0.1715, 0.6691, 0.5361], ["N", 0.3361, 0.0038, 0.536], ["N", 0.1674, 0.1699, 0.5358], ["N", 0.3339, 0.5029, 0.5359], ["N", 0.5056, 0.8348, 0.5362], ["N", 0.5021, 0.3353, 0.5357], ["N", 0.6676, 0.6689, 0.5368], ["N", 0.8368, 0.0026, 0.536], ["N", 0.67, 0.1676, 0.5358], ["N", 0.8321, 0.501, 0.5354], ["N", 0.0014, 0.8342, 0.5354], ["N", 0.0014, 0.3375, 0.536], ["Ga", 0.1678, 0.6666, 0.4978], ["Ga", 0.3341, 0.0009, 0.4976], ["Ga", 0.1666, 0.1672, 0.4977], ["Ga", 0.3332, 0.5007, 0.4979], ["Ga", 0.5008, 0.833, 0.4981], ["Ga", 0.5007, 0.3338, 0.4977], ["Ga", 0.6666, 0.6673, 0.4982], ["Ga", 0.8333, 0.0001, 0.4979], ["Ga", 0.6674, 0.167, 0.4978], ["Ga", 0.8329, 0.5, 0.4976], ["Ga", 0.9998, 0.8333, 0.4974], ["Ga", 0.0002, 0.3338, 0.4978], ["N", 0.0, 0.5, 0.4851], ["N", 0.1667, 0.8333, 0.4851], ["N", 0.0, 0.0, 0.4851], ["N", 0.1667, 0.3333, 0.4851], ["N", 0.3333, 0.6667, 0.4851], ["N", 0.3333, 0.1667, 0.4851], ["N", 0.5, 0.5, 0.4851], ["N", 0.6667, 0.8333, 0.4851], ["N", 0.5, 0.0, 0.4851], ["N", 0.6667, 0.3333, 0.4851], ["N", 0.8333, 0.6667, 0.4851], ["N", 0.8333, 0.1667, 0.4851], ["Ga", 0.0, 0.5, 0.4468], ["Ga", 0.1667, 0.8333, 0.4468], ["Ga", 0.0, 0.0, 0.4468], ["Ga", 0.1667, 0.3333, 0.4468], ["Ga", 0.3333, 0.6667, 0.4468], ["Ga", 0.3333, 0.1667, 0.4468], ["Ga", 0.5, 0.5, 0.4468], ["Ga", 0.6667, 0.8333, 0.4468], ["Ga", 0.5, 0.0, 0.4468], ["Ga", 0.6667, 0.3333, 0.4468], ["Ga", 0.8333, 0.6667, 0.4468], ["Ga", 0.8333, 0.1667, 0.4468], ["N", 0.1667, 0.6667, 0.4343], ["N", 0.3333, 1.0, 0.4343], ["N", 0.1667, 0.1667, 0.4343], ["N", 0.3333, 0.5, 0.4343], ["N", 0.5, 0.8333, 0.4343], ["N", 0.5, 0.3333, 0.4343], ["N", 0.6667, 0.6667, 0.4343], ["N", 0.8333, 1.0, 0.4343], ["N", 0.6667, 0.1667, 0.4343], ["N", 0.8333, 0.5, 0.4343], ["N", 0.0, 0.8333, 0.4343], ["N", 1.0, 0.3333, 0.4343], ["Ga", 0.1667, 0.6667, 0.3961], ["Ga", 0.3333, 1.0, 0.3961], ["Ga", 0.1667, 0.1667, 0.3961], ["Ga", 0.3333, 0.5, 0.3961], ["Ga", 0.5, 0.8333, 0.3961], ["Ga", 0.5, 0.3333, 0.3961], ["Ga", 0.6667, 0.6667, 0.3961], ["Ga", 0.8333, 1.0, 0.3961], ["Ga", 0.6667, 0.1667, 0.3961], ["Ga", 0.8333, 0.5, 0.3961], ["Ga", 0.0, 0.8333, 0.3961], ["Ga", 1.0, 0.3333, 0.3961], ["N", 0.0, 0.5, 0.3836], ["N", 0.1667, 0.8333, 0.3836], ["N", 0.0, 0.0, 0.3836], ["N", 0.1667, 0.3333, 0.3836], ["N", 0.3333, 0.6667, 0.3836], ["N", 0.3333, 0.1667, 0.3836], ["N", 0.5, 0.5, 0.3836], ["N", 0.6667, 0.8333, 0.3836], ["N", 0.5, 0.0, 0.3836], ["N", 0.6667, 0.3333, 0.3836], ["N", 0.8333, 0.6667, 0.3836], ["N", 0.8333, 0.1667, 0.3836], ["Ga", 0.0, 0.5, 0.3453], ["Ga", 0.1667, 0.8333, 0.3453], ["Ga", 0.0, 0.0, 0.3453], ["Ga", 0.1667, 0.3333, 0.3453], ["Ga", 0.3333, 0.6667, 0.3453], ["Ga", 0.3333, 0.1667, 0.3453], ["Ga", 0.5, 0.5, 0.3453], ["Ga", 0.6667, 0.8333, 0.3453], ["Ga", 0.5, 0.0, 0.3453], ["Ga", 0.6667, 0.3333, 0.3453], ["Ga", 0.8333, 0.6667, 0.3453], ["Ga", 0.8333, 0.1667, 0.3453], ["N", 0.1667, 0.6667, 0.3328], ["N", 0.3333, 1.0, 0.3328], ["N", 0.1667, 0.1667, 0.3328], ["N", 0.3333, 0.5, 0.3328], ["N", 0.5, 0.8333, 0.3328], ["N", 0.5, 0.3333, 0.3328], ["N", 0.6667, 0.6667, 0.3328], ["N", 0.8333, 1.0, 0.3328], ["N", 0.6667, 0.1667, 0.3328], ["N", 0.8333, 0.5, 0.3328], ["N", 0.0, 0.8333, 0.3328], ["N", 1.0, 0.3333, 0.3328], ["H", 0.3333, 1.0, 0.3129], ["H", 0.1667, 0.1667, 0.3129], ["H", 0.3333, 0.5, 0.3129], ["H", 0.5, 0.8333, 0.3129], ["H", 0.6667, 0.6667, 0.3129], ["H", 0.6667, 0.1667, 0.3129], ["H", 0.8333, 0.5, 0.3129], ["H", 0.0, 0.8333, 0.3129], ["H", 1.0, 0.3333, 0.3129], ["Ga", 0.9968, 0.5012, 0.0007], ["Ga", 0.1626, 0.8288, 0.0003], ["Ga", 0.0021, 0.0013, 0.9997], ["Ga", 0.1605, 0.3364, 0.002], ["Ga", 0.3344, 0.6662, 0.9993], ["Ga", 0.3313, 0.1658, 0.9997], ["Ga", 0.4954, 0.4941, 0.0006], ["Ga", 0.6678, 0.8328, 0.0], ["Ga", 0.4935, 0.9929, 0.9994], ["Ga", 0.664, 0.3261, 0.9981], ["Ga", 0.8261, 0.6623, 0.9991], ["Ga", 0.8281, 0.1613, 0.0009], ["N", 0.1678, 0.666, 0.0125], ["N", 0.3288, 0.9976, 0.012], ["N", 0.1661, 0.169, 0.0126], ["N", 0.3318, 0.4999, 0.0129], ["N", 0.5006, 0.8311, 0.0125], ["N", 0.4993, 0.3292, 0.0122], ["N", 0.6619, 0.6636, 0.0124], ["N", 0.8348, 0.9982, 0.0125], ["N", 0.6609, 0.16, 0.0123], ["N", 0.8266, 0.4964, 0.0121], ["N", 0.996, 0.8307, 0.0117], ["N", 0.9916, 0.3314, 0.0134], ["Ga", 0.1673, 0.6667, 0.0507], ["Ga", 0.333, 0.9999, 0.0504], ["Ga", 0.1668, 0.1668, 0.0507], ["Ga", 0.3337, 0.5008, 0.0508], ["Ga", 0.5002, 0.8331, 0.0505], ["Ga", 0.5004, 0.3327, 0.0504], ["Ga", 0.6662, 0.6664, 0.0505], ["Ga", 0.8337, 0.9998, 0.0507], ["Ga", 0.6656, 0.1661, 0.0504], ["Ga", 0.8316, 0.4992, 0.0503], ["Ga", 0.9991, 0.8328, 0.0503], ["Ga", 0.9984, 0.3332, 0.0511], ["N", 0.0, 0.5, 0.0633], ["N", 0.1667, 0.8333, 0.0633], ["N", 0.0, 0.0, 0.0633], ["N", 0.1667, 0.3333, 0.0633], ["N", 0.3333, 0.6667, 0.0633], ["N", 0.3333, 0.1667, 0.0633], ["N", 0.5, 0.5, 0.0633], ["N", 0.6667, 0.8333, 0.0633], ["N", 0.5, 0.0, 0.0633], ["N", 0.6667, 0.3333, 0.0633], ["N", 0.8333, 0.6667, 0.0633], ["N", 0.8333, 0.1667, 0.0633], ["Ga", 0.0, 0.5, 0.1015], ["Ga", 0.1667, 0.8333, 0.1015], ["Ga", 0.0, 0.0, 0.1015], ["Ga", 0.1667, 0.3333, 0.1015], ["Ga", 0.3333, 0.6667, 0.1015], ["Ga", 0.3333, 0.1667, 0.1015], ["Ga", 0.5, 0.5, 0.1015], ["Ga", 0.6667, 0.8333, 0.1015], ["Ga", 0.5, 0.0, 0.1015], ["Ga", 0.6667, 0.3333, 0.1015], ["Ga", 0.8333, 0.6667, 0.1015], ["Ga", 0.8333, 0.1667, 0.1015], ["N", 0.1667, 0.6667, 0.114], ["N", 0.3333, 1.0, 0.114], ["N", 0.1667, 0.1667, 0.114], ["N", 0.3333, 0.5, 0.114], ["N", 0.5, 0.8333, 0.114], ["N", 0.5, 0.3333, 0.114], ["N", 0.6667, 0.6667, 0.114], ["N", 0.8333, 1.0, 0.114], ["N", 0.6667, 0.1667, 0.114], ["N", 0.8333, 0.5, 0.114], ["N", 0.0, 0.8333, 0.114], ["N", 1.0, 0.3333, 0.114], ["Ga", 0.1667, 0.6667, 0.1523], ["Ga", 0.3333, 1.0, 0.1523], ["Ga", 0.1667, 0.1667, 0.1523], ["Ga", 0.3333, 0.5, 0.1523], ["Ga", 0.5, 0.8333, 0.1523], ["Ga", 0.5, 0.3333, 0.1523], ["Ga", 0.6667, 0.6667, 0.1523], ["Ga", 0.8333, 1.0, 0.1523], ["Ga", 0.6667, 0.1667, 0.1523], ["Ga", 0.8333, 0.5, 0.1523], ["Ga", 0.0, 0.8333, 0.1523], ["Ga", 1.0, 0.3333, 0.1523], ["N", 0.0, 0.5, 0.1648], ["N", 0.1667, 0.8333, 0.1648], ["N", 0.0, 0.0, 0.1648], ["N", 0.1667, 0.3333, 0.1648], ["N", 0.3333, 0.6667, 0.1648], ["N", 0.3333, 0.1667, 0.1648], ["N", 0.5, 0.5, 0.1648], ["N", 0.6667, 0.8333, 0.1648], ["N", 0.5, 0.0, 0.1648], ["N", 0.6667, 0.3333, 0.1648], ["N", 0.8333, 0.6667, 0.1648], ["N", 0.8333, 0.1667, 0.1648], ["Ga", 0.0, 0.5, 0.203], ["Ga", 0.1667, 0.8333, 0.203], ["Ga", 0.0, 0.0, 0.203], ["Ga", 0.1667, 0.3333, 0.203], ["Ga", 0.3333, 0.6667, 0.203], ["Ga", 0.3333, 0.1667, 0.203], ["Ga", 0.5, 0.5, 0.203], ["Ga", 0.6667, 0.8333, 0.203], ["Ga", 0.5, 0.0, 0.203], ["Ga", 0.6667, 0.3333, 0.203], ["Ga", 0.8333, 0.6667, 0.203], ["Ga", 0.8333, 0.1667, 0.203], ["N", 0.1667, 0.6667, 0.2156], ["N", 0.3333, 1.0, 0.2156], ["N", 0.1667, 0.1667, 0.2156], ["N", 0.3333, 0.5, 0.2156], ["N", 0.5, 0.8333, 0.2156], ["N", 0.5, 0.3333, 0.2156], ["N", 0.6667, 0.6667, 0.2156], ["N", 0.8333, 1.0, 0.2156], ["N", 0.6667, 0.1667, 0.2156], ["N", 0.8333, 0.5, 0.2156], ["N", 0.0, 0.8333, 0.2156], ["N", 1.0, 0.3333, 0.2156], ["H", 0.3333, 1.0, 0.2355], ["H", 0.1667, 0.1667, 0.2355], ["H", 0.3333, 0.5, 0.2355], ["H", 0.5, 0.8333, 0.2355], ["H", 0.6667, 0.6667, 0.2355], ["H", 0.6667, 0.1667, 0.2355], ["H", 0.8333, 0.5, 0.2355], ["H", 0.0, 0.8333, 0.2355], ["H", 1.0, 0.3333, 0.2355], ["O", 0.7771, 0.2332, 0.6833], ["Zn", 0.4981, 0.5025, 0.7707], ["O", 0.1739, 0.3393, 0.585], ["O", 0.5354, 0.2778, 0.6629], ["Zn", 0.435, 0.8575, 0.6961], ["Zn", 0.3665, 0.3236, 0.8101], ["O", 0.3516, 0.6744, 0.9628], ["O", 0.196, 0.3138, 0.8237], ["O", 0.1937, 0.1681, 0.8702], ["O", 0.5418, 0.6191, 0.7398], ["Zn", 0.5501, 0.7877, 0.7537], ["O", 0.3176, 0.1666, 0.9629], ["O", 0.4538, 0.0413, 0.6912], ["Zn", 0.8725, 0.0253, 0.6033], ["Zn", 0.1693, 0.9815, 0.9475], ["O", 0.2927, 0.6166, 0.8182], ["O", 0.6729, 0.3243, 0.5842], ["O", 0.5014, 0.0022, 0.5838], ["O", 0.9313, 0.0903, 0.7026], ["Zn", 0.0144, 0.0954, 0.7361], ["O", 0.5185, 0.6487, 0.922], ["Al", 0.0018, 0.8309, 0.5953], ["O", 0.0604, 0.326, 0.8701], ["O", 0.7145, 0.245, 0.7433], ["Zn", 0.5924, 0.0645, 0.7638], ["Al", 0.3422, 0.7823, 0.8059], ["O", 0.4909, 0.3386, 0.9097], ["O", 0.1151, 0.3789, 0.6701], ["O", 0.9092, 0.5647, 0.6706], ["Zn", 0.0221, 0.4919, 0.6535], ["Zn", 0.1316, 0.6165, 0.7197], ["Zn", 0.5026, 0.3219, 0.9468], ["O", 0.9242, 0.0665, 0.9108], ["Zn", 0.8066, 0.4758, 0.6053], ["Zn", 0.299, 0.5282, 0.6807], ["O", 0.9908, 0.6609, 0.9109], ["Zn", 0.5358, 0.8216, 0.9422], ["O", 0.7002, 0.075, 0.796], ["O", 0.0281, 0.4242, 0.7241], ["Zn", 0.4464, 0.4845, 0.8996], ["O", 0.0253, 0.0258, 0.9629], ["Zn", 0.5098, 0.4243, 0.6477], ["O", 0.8596, 0.6432, 0.8185], ["Zn", 0.51, 0.0843, 0.653], ["Zn", 0.9946, 0.6423, 0.788], ["Zn", 0.176, 0.9669, 0.6463], ["Zn", 0.8399, 0.6699, 0.6973], ["O", 0.4233, 0.8172, 0.7748], ["Zn", 0.5137, 0.4764, 0.7123], ["O", 0.7551, 0.14, 0.8612], ["O", 0.3499, 0.693, 0.5861], ["Zn", 0.6282, 0.1411, 0.7109], ["Zn", 0.369, 0.1684, 0.6879], ["O", 0.324, 0.3653, 0.6297], ["Zn", 0.6086, 0.7278, 0.6637], ["O", 0.1882, 0.7899, 0.7984], ["O", 0.6998, 0.4848, 0.7088], ["O", 0.1512, 0.8172, 0.9634], ["O", 0.3563, 0.3069, 0.7721], ["O", 0.9017, 0.8122, 0.7234], ["O", 0.1066, 0.8119, 0.8583], ["O", 0.1875, 0.9969, 0.9101], ["O", 0.4854, 0.479, 0.9643], ["Zn", 0.3024, 0.8082, 0.9454], ["O", 0.0137, 0.8259, 0.6289], ["O", 0.9636, 0.7859, 0.7722], ["O", 0.9967, 0.5161, 0.5838], ["Zn", 0.7361, 0.9674, 0.7073], ["O", 0.1673, 0.5608, 0.6273], ["Zn", 0.9224, 0.478, 0.9003], ["Zn", 0.3324, 0.5062, 0.9465], ["Zn", 0.4552, 0.1226, 0.8038], ["O", 0.8483, 0.6775, 0.5846], ["O", 0.4273, 0.9485, 0.8234], ["Zn", 0.9475, 0.9867, 0.6711], ["Zn", 0.1056, 0.1137, 0.8175], ["O", 0.8209, 0.1502, 0.9642], ["Zn", 0.1198, 0.4503, 0.8106], ["O", 0.1611, 0.8403, 0.5838], ["Al", 0.3258, 0.3326, 0.5961], ["O", 0.6167, 0.985, 0.9181], ["Zn", 0.8105, 0.172, 0.6484], ["Zn", 0.9603, 0.3377, 0.9519], ["O", 0.5299, 0.7046, 0.6283], ["O", 0.9985, 0.9795, 0.5841], ["O", 0.8118, 0.7851, 0.6701], ["Zn", 0.6772, 0.4893, 0.8076], ["Zn", 0.7618, 0.7135, 0.7521], ["Zn", 0.6412, 0.6523, 0.6031], ["O", 0.4058, 0.2699, 0.7204], ["Zn", 0.7722, 0.0987, 0.8965], ["Zn", 0.0144, 0.3648, 0.6018], ["O", 0.2771, 0.1067, 0.8171], ["Zn", 0.1469, 0.2451, 0.6501], ["O", 0.2405, 0.3441, 0.9198], ["Zn", 0.8517, 0.003, 0.9467], ["O", 0.1456, 0.3567, 0.9665], ["Zn", 0.0586, 0.2897, 0.9068], ["Zn", 0.6386, 0.123, 0.9471], ["O", 0.6409, 0.2878, 0.9624], ["Zn", 0.4732, 0.8249, 0.8888], ["O", 0.944, 0.3063, 0.8221], ["O", 0.8535, 0.1739, 0.5849], ["Al", 0.0497, 0.8587, 0.7428], ["Zn", 0.8578, 0.6724, 0.6459], ["Zn", 0.9249, 0.3249, 0.7541], ["Zn", 0.2901, 0.8709, 0.7621], ["Zn", 0.7016, 0.4074, 0.7435], ["Zn", 0.1611, 0.8093, 0.8942], ["Al", 0.9063, 0.304, 0.8547], ["O", 0.9307, 0.1511, 0.7621], ["Zn", 0.6794, 0.1706, 0.5997], ["O", 0.8748, 0.3539, 0.6284], ["O", 0.3167, 0.7953, 0.9083], ["O", 0.8127, 0.6571, 0.963], ["Zn", 0.6514, 0.6486, 0.9478], ["Zn", 0.872, 0.8087, 0.8029], ["Zn", 0.3407, 0.5722, 0.6194], ["O", 0.3375, 0.9789, 0.6335], ["Zn", 0.2221, 0.9194, 0.8304], ["Zn", 0.9666, 0.6487, 0.9476], ["Zn", 0.1796, 0.2192, 0.9507], ["O", 0.6909, 0.8474, 0.5868], ["Zn", 0.7936, 0.2935, 0.8022], ["O", 0.6949, 0.5278, 0.7682], ["O", 0.6033, 0.8747, 0.6813], ["O", 0.9927, 0.509, 0.9652], ["Zn", 0.9683, 0.2898, 0.6969], ["O", 0.6252, 0.2951, 0.8081], ["O", 0.4103, 0.0771, 0.764], ["O", 0.3283, 0.1818, 0.5844], ["O", 0.5398, 0.8093, 0.856], ["O", 0.6339, 0.0507, 0.6303], ["O", 0.5962, 0.9589, 0.7317], ["O", 0.9188, 0.9953, 0.8107], ["O", 0.2835, 0.6743, 0.6961], ["O", 0.3718, 0.4731, 0.8657], ["O", 0.8944, 0.4539, 0.8632], ["Zn", 0.5384, 0.8658, 0.6066], ["O", 0.5146, 0.5212, 0.8111], ["Al", 0.3347, 0.1773, 0.75], ["O", 0.1543, 0.0454, 0.7435], ["O", 0.1728, 0.098, 0.6697], ["O", 0.4777, 0.487, 0.5842], ["Al", 0.8222, 0.0244, 0.7856], ["Zn", 0.0508, 0.0317, 0.8926], ["O", 0.8951, 0.3078, 0.9153], ["Zn", 0.3266, 0.1896, 0.8975], ["O", 0.4766, 0.9638, 0.9636], ["O", 0.9418, 0.1001, 0.6397], ["Zn", 0.4501, 0.6184, 0.8384], ["Zn", 0.6142, 0.9946, 0.8381], ["O", 0.9667, 0.4598, 0.7824], ["Zn", 0.7293, 0.3855, 0.6778], ["Zn", 0.3492, 0.0258, 0.5979], ["Al", 0.2102, 0.327, 0.8582], ["O", 0.6915, 0.8387, 0.9635], ["O", 0.6893, 0.5399, 0.6275], ["Zn", 0.9563, 0.6336, 0.8492], ["O", 0.7332, 0.8496, 0.7732], ["O", 0.1525, 0.7832, 0.7354], ["Zn", 0.1726, 0.6777, 0.5987], ["O", 0.4728, 0.5275, 0.6774]]}, "definitions": "The barrier for holes is the channel's valence edge less the insulator's, and that for electrons is the insulator's conduction edge less the channel's. By our own rule, the glass's valence edge passes over one filled level for every 20 anions, which in oxides usually puts it 0.2 to 0.7 eV under the highest, and with nitrogen can put it further. Its conduction edge passes over up to as many empty levels that are spread over fewer than ten atoms.", "run_times": ["r²SCAN and HSE06 on the channel's crystal (4 atoms): 11 s on 16 vCPUs (Intel Xeon).", "melt, quench and vibrations of the glass with PET-MAD, 6 runs (131 atoms): 2,830 to 7,394 s each on 4 vCPUs (AMD EPYC).", "r²SCAN relaxation of the glass in the DFT code, 6 runs (131 atoms): 247 to 919 s each on 16 vCPUs (AMD EPYC).", "levels of the glass in the DFT code, once with HSE06 and twice with dielectric-dependent PBE0, 6 runs (131 atoms): 426 to 666 s each on 16 vCPUs (AMD EPYC).", "melt and quench of the insulator on the channel with PET-MAD, 10 runs (331 atoms): 1,377 to 3,104 s each on 16 vCPUs (AMD EPYC).", "r²SCAN relaxation of the stack in the DFT code, 10 runs (421 atoms): 459 to 1,028 s each on 16 vCPUs (AMD EPYC, Intel Xeon)."]}